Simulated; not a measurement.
{"formula": "LaY2Pd2", "space_group": "P4/mbm", "property": "plasma frequency and Fermi velocity", "method": {"name": "r²SCAN", "program": "The DFT code and BoltzTraP2 26.3.1", "known_error": "In our tests on 28 metals, its plasma frequencies missed the measured ones by 13% in the median and were mostly too high, most of all in the magnets Fe and FeSn, at 1.7 and 2.6 times the measured."}, "notes": ["BoltzTraP2 interpolated the bands from 224 irreducible k-points. The sums over the Fermi surface are at 300 K, without spin–orbit coupling. The plasma frequency is Drude's, unscreened. All electrons are taken to have one mean free path λ, which isn't calculated. Correlations that make electrons heavier are left out."], "structure": {"cell": {"a": 7.884, "c": 4.02}, "sites": [["La", "2a", 0, 0, 0], ["Y", "4h", 0.1598, 0.6598, 0.5], ["Pd", "4g", 0.3703, 0.8703, 0]], "relaxed_in": "r²SCAN", "starting_structure": "a calculated one from the Alexandria database"}, "values": {"plasma_frequency_eV": 2.83, "rms_fermi_velocity_1e5_m_per_s": 2.59, "resistivity_times_mean_free_path_1e-16_ohm_m2": 17.1, "lowest_plasma_frequency_eV": 2.61, "highest_plasma_frequency_eV": 3.23, "resistivity_times_mean_free_path_along_best_axis_1e-16_ohm_m2": 13.7, "resistivity_times_mean_free_path_along_worst_axis_1e-16_ohm_m2": 19.6}, "ground_state": {"method": "r²SCAN", "program": "dft", "energy_above_hull_meV_per_atom": 82, "magnetic_order": "none"}, "notes_on_the_results": {"notes": ["The plasma frequency is 2.61 eV in the ab plane and 3.23 along c, with a root mean square of 2.83. On their own k-mesh, these sums have 1.14 states per eV and atom at the Fermi level.", "The resistivity times λ is 19.6 × 10⁻¹⁶ Ω m² in the ab plane and 13.7 along c, with a harmonic mean of 17.1."]}, "run_times": {"this_property": ["r²SCAN single point with band energies (10 atoms, 180 k-points, bands at 42 k-points): 23 s on 4 vCPUs (AMD EPYC).", "r²SCAN single point with band energies, 4 runs (10 atoms, 180 k-points): from 11 s (bands at 96 k-points) to 21 s (bands at 320 k-points) on 16 vCPUs, summing to 65 s.", "BoltzTraP2, band interpolation and Boltzmann transport, 3 runs (10 atoms, 8 bands): from 2 s (96 irreducible k-points) to 4 s (42 irreducible k-points) on 4 vCPUs (AMD EPYC), summing to 9 s.", "Together these used 19 vCPU-minutes."]}}